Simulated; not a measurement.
{"formula": "Li4AgNp3Se8", "space_group": "R-3m", "property": "electric field gradients and quadrupole couplings", "method": {"name": "r²SCAN", "program": "dft", "known_error": "In our tests on 74 crystals, none a known magnet or with a U, 83 quadrupole couplings lay typically 10% from the measured ones, but small ones can be far off, and in four salts with nearly degenerate d orbitals Fe's Mössbauer splittings were mostly 1.6 to 3 times too large."}, "notes": ["The gradients are for atoms at rest. Vzz is the tensor's principal value of largest size. A coupling is the size of eQVzz/h, for the isotope's tabulated quadrupole moment Q (Stone, IAEA, INDC(NDS)-0833, 2021). A site's number counts its element's sites in the structure's order.", "Spin–orbit coupling is left out, which can move the gradients at and beside Np. In our tests it moved some heavy elements' by next to nothing, and Bi's in Bi₂Se₃ by over half.", "The remaining notes are on the crystal's structure and ground state.", "A partly filled 5f shell has several states in r²SCAN, and a calculation can end in one that is up to 0.1 eV per atom above the lowest, with another gap and another ranking of the magnetic orders.", "The ground state's moments on neptunium are the spins alone, without the orbital moments that spin–orbit coupling brings. The real moments on neptunium, and their order, may be quite different, or they may vanish.", "r²SCAN puts the filled 5f levels of neptunium too high and the empty ones too low, which can close a gap, and then makes its magnetic order unreliable.", "r²SCAN can give a metal moments that are too large, or that the real one lacks, and can choose the wrong order."], "caution": "Some of these results are doubtful; see the notes after them.", "values": {"sites": {"Li1": {"Vzz_1e21_V_per_m2": 0.02}, "Li2": {"Vzz_1e21_V_per_m2": 0.03}, "Ag": {"Vzz_1e21_V_per_m2": null}, "Np": {"Vzz_1e21_V_per_m2": null}, "Se1": {"Vzz_1e21_V_per_m2": null}, "Se2": {"Vzz_1e21_V_per_m2": null}}}, "structure": {"cell": {"a": 8.162, "c": 19.453}, "sites": [["Li", "3a", 0, 0, 0], ["Li", "9e", 0.5, 0, 0], ["Ag", "3b", 0, 0, 0.5], ["Np", "9d", 0.5, 0, 0.5], ["Se", "6c", 0, 0, 0.2534], ["Se", "18h", 0.164, 0.836, 0.0823]], "relaxed_in": "r²SCAN", "starting_structure": "a calculated one from the Alexandria database"}, "ground_state": {"method": "r²SCAN", "program": "dft", "energy_above_hull_meV_per_atom": 24, "magnetic_order": "ferromagnetic", "kind_of_order_is_decided_in_this_method": false}, "notes_on_the_results": {"notes": ["In 10²¹ V/m², Vzz comes out as −2.59 (asymmetry 0.71) at Ag, −0.94 (asymmetry 0.60) at Se1 and +4.98 (asymmetry 0.66) at Se2. That isn't given as a value, since it changes much with the k-points.", "In 10²¹ V/m², Vzz comes out as +9.69 (asymmetry 0.45) at Np. That isn't given as a value, since the f shell may be partly filled, and this calculation can't be relied on for which of its orbitals are filled.", "At Li1, a coarser mesh of k-points changes the gradient by 24%.", "At Li1 the asymmetry comes out as 0.17, with Vzz towards a neighbouring Se, and 7Li's coupling and highest NQR line as 0.023 and 0.012 MHz. Only Vzz is given as a value, and it shows only that the gradient is near zero, since in a metal so small a one may be mostly the k-mesh's noise.", "At Li2 the asymmetry comes out as 0.73, and 7Li's coupling and highest NQR line as 0.025 and 0.013 MHz. Only Vzz is given as a value, and it shows only that the gradient is near zero, since in a metal so small a one may be mostly the k-mesh's noise.", "The gradients are those of the magnetic state, whose order, uneven filling of the orbitals or slight distortion can give a site a gradient or an asymmetry that the structure's symmetry forbids. Where it makes a site's atoms differ, the largest is given. Vzz runs from +0.016 to +0.025 at Li2, from +5.47 to +9.69 at Np and from +3.88 to +4.98 at Se2. An NQR line leaves out the hyperfine field of that order, which would split it.", "The remaining notes are on the crystal's structure and ground state.", "A distortion to a lower symmetry strains the crystal by up to 0.4% and shifts atoms by up to 0.06 Å, which is averaged out in the structure that is given.", "Spin–orbit coupling takes the ground state's density of states at the Fermi level from 0.23 to 0.40 per eV per atom."]}, "run_times": {"this_property": ["r²SCAN single point with electric field gradients, with its SCF unconverged (32 atoms, 192 k-points, spin-polarised): 28 min on 16 vCPUs (Intel Xeon).", "r²SCAN single point with electric field gradients, 2 runs (32 atoms, spin-polarised): 12 min (75 k-points) and 33 min (192 k-points) on 32 vCPUs (Intel Xeon).", "Together these used 31 vCPU-hours."]}}